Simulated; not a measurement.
{"material": "amorphous In₆₃Zn₂₂Hf₈Sn₇ oxide", "family": "amorphous oxide semiconductors", "design": {"base": "In", "second": "Hf", "second_percent": 8, "third": "Sn", "third_percent": 7, "fourth": "Zn", "fourth_percent": 22}, "nominal_atomic_percent": {"Hf": 3.25, "In": 25.56, "O": 59.43, "Sn": 2.84, "Zn": 8.92}, "method": "One cell of this glass, which learned potentials quenched from the melt and DFT then relaxed. One cell's values scatter about the glass's. Springs kept the hot anions from pairing. So fast a quench leaves more disorder than a real glass has, and the composition may really crystallise or unmix. VASP then calculated the cells in r²SCAN+rVV10 at one k-point, without spin. A cell counts as relaxed if no force is over 0.15 eV/Å. A learned potential proposes how the ions follow a strain or a field, and directions in which it slides are pinned. That can leave one cell's modulus a fifth too high. The moduli are Voigt's averages, an upper bound. Neighbours are counted within 1.32 times the cation's usual distance to its three nearest anions, and their means are over the cations. The mean bond length averages each kind of bond's median. The formation energy is from the elements' crystals and molecules, whose runs had their own cutoff and k-meshes, with no correction. The electrons' responses are plain r²SCAN's. ε∞ is from our DFT code, by perturbation theory on a 3×3×3 mesh, with the cells as VASP had relaxed them. The ions' part of κ is VASP's, with Born charges from a finite field at one k-point. The spectrum is VASP's, of independent electrons on a 3×3×3 mesh, with the empty bands raised by HSE06's shift. Tauc's line is fitted where α is 30,000 to 200,000 per cm, and no gap is given where it ends well below the cells' lowest transitions. The index is at 633 nm, from our DFT code's ε∞, with that spectrum's dispersion.", "check_against_measurements": {"summary": "Against measurements on dense films and bulk glasses of oxides and oxynitrides, this method's mean error, and its root-mean-square error in a change, were: density 1% low and 5% (45 cases); Young's modulus 18% low and 21% (29 cases); index 1% high and 3% (34 cases); dielectric constant κ 3% low and 37% (76 cases); Tauc gap 13% low and 23% (31 cases, and 1 with no value). Over amorphous materials of all sorts, they were 1% high and 2% for 50 bond lengths, and 1% high and 13% for 53 coordination numbers. No formation energy or thermal conductivity was compared. Those cases had ε∞ from VASP's finite field at one k-point, so the index and κ with our DFT code's ε∞ haven't been compared with measurements.", "properties": {"density": {"bar": "met", "least_change_taken_as_resolved": "12%"}, "Young's modulus": {"bar": "missed, with an error in a change of 21% (23% among films), against a bar of 11% and 64% for predicting no change", "least_change_taken_as_resolved": "26%"}, "refractive index": {"bar": "missed, with an error in a change of 4.1% among films, against a bar of 3.5% and 19% for predicting no change", "least_change_taken_as_resolved": "7%"}, "dielectric constant κ": {"bar": "missed, with an error in a change of 37% (45% among films), against a bar of 15% and 90% for predicting no change", "least_change_taken_as_resolved": "57%"}, "mean bond length": {"bar": "missed, with an error in a change of 2.7% among films, against a bar of 2% and 22% for predicting no change", "least_change_taken_as_resolved": "4%"}, "mean coordination number": {"bar": "missed, with an error in a change of 13% (15% among films), against a bar of 10% and 69% for predicting no change", "least_change_taken_as_resolved": "17%"}}}, "atoms_in_the_cell": {"Hf": 3, "In": 26, "O": 60, "Sn": 3, "Zn": 9}, "density_g_per_cm3": 6.848, "youngs_modulus_gpa": 113.275, "mean_coordination": 5.39, "mean_bond_length_angstrom": 2.113, "formation_energy_ev_per_atom": -1.924, "static_dielectric_constant": 18.096, "refractive_index": 2.156, "bulk_modulus_gpa": 114.592, "shear_modulus_gpa": 42.417, "electronic_dielectric_constant": 4.389, "hse06_gap_between_levels_at_gamma_ev": 2.322, "failures": [], "structure_from_the_learned_potential": {"cubic_cell_side_angstrom": 10.972, "positions_angstrom": {"Hf": [[10.736, 2.676, 1.637], [1.783, 3.109, 7.135], [6.7, 5.607, 9.283]], "In": [[7.046, 1.051, 5.005], [5.901, 4.573, 3.497], [0.23, 5.713, 0.629], [4.359, 8.322, 8.536], [8.922, 8.174, 0.594], [1.687, 8.353, 10.769], [8.599, 6.682, 3.504], [9.0, 5.042, 6.939], [5.371, 3.835, 6.619], [9.766, 10.782, 3.246], [2.372, 2.29, 10.707], [3.354, 9.892, 2.236], [3.9, 9.694, 5.487], [7.726, 10.586, 8.359], [10.126, 3.084, 9.237], [0.803, 7.678, 3.479], [1.317, 10.359, 8.098], [6.519, 9.247, 3.158], [10.014, 0.103, 10.634], [3.171, 5.342, 9.361], [4.728, 10.838, 10.677], [3.893, 6.835, 4.338], [0.879, 4.651, 4.478], [9.488, 9.405, 5.804], [9.528, 7.774, 8.692], [3.221, 4.927, 1.663]], "O": [[6.669, 4.125, 10.713], [10.377, 3.358, 7.098], [6.17, 0.556, 2.99], [1.642, 3.735, 9.041], [5.203, 9.404, 1.259], [2.209, 6.248, 0.171], [10.183, 6.838, 2.074], [4.8, 6.182, 2.326], [6.225, 1.367, 10.969], [4.919, 4.874, 8.334], [9.056, 1.856, 4.453], [3.408, 9.238, 10.104], [3.778, 3.916, 10.827], [6.179, 2.131, 7.806], [2.162, 5.862, 3.297], [8.294, 4.086, 8.711], [1.03, 2.602, 5.153], [0.37, 0.981, 2.502], [1.897, 4.981, 6.391], [1.535, 3.662, 1.289], [4.623, 3.298, 2.404], [5.443, 0.12, 5.988], [8.722, 0.395, 6.699], [7.156, 5.999, 7.355], [4.796, 5.209, 5.112], [4.481, 8.764, 3.722], [6.465, 3.065, 4.972], [10.526, 6.178, 7.831], [5.692, 10.316, 8.765], [7.359, 7.779, 1.833], [3.616, 2.479, 6.767], [4.874, 8.079, 6.577], [3.202, 0.22, 3.958], [5.211, 6.91, 10.011], [8.007, 10.251, 4.334], [9.976, 4.19, 0.108], [7.007, 7.597, 4.454], [10.007, 8.711, 3.892], [8.754, 2.245, 1.532], [0.73, 1.292, 7.573], [0.032, 10.932, 5.122], [10.519, 4.064, 3.039], [8.861, 9.5, 9.77], [0.139, 8.788, 7.253], [0.781, 10.128, 10.032], [2.446, 7.122, 8.36], [8.788, 1.323, 9.399], [3.415, 0.824, 1.177], [8.114, 6.826, 10.041], [10.731, 7.524, 10.522], [8.169, 8.679, 7.237], [8.655, 5.162, 4.977], [0.052, 6.488, 5.097], [7.712, 4.838, 2.568], [2.294, 8.001, 5.255], [0.256, 1.852, 10.672], [8.945, 10.346, 1.351], [1.689, 8.764, 1.911], [3.19, 10.32, 7.325], [3.554, 1.178, 9.381]], "Sn": [[10.253, 1.592, 6.078], [4.603, 0.884, 7.679], [1.164, 6.948, 6.762]], "Zn": [[7.146, 2.496, 9.435], [5.312, 2.997, 0.55], [6.715, 7.548, 6.318], [1.491, 0.989, 4.112], [8.185, 4.101, 0.873], [5.552, 7.433, 0.917], [8.723, 3.631, 3.842], [7.389, 0.891, 1.487], [4.422, 1.453, 2.896]]}}, "structure_relaxed_by_dft": {"cubic_cell_side_angstrom": 10.957, "positions_angstrom": {"Hf": [[10.717, 2.669, 1.645], [1.794, 3.116, 7.105], [6.674, 5.589, 9.273]], "In": [[7.035, 1.053, 4.981], [5.887, 4.599, 3.488], [0.237, 5.693, 0.637], [4.353, 8.319, 8.516], [8.909, 8.152, 0.589], [1.683, 8.337, 10.745], [8.612, 6.654, 3.5], [8.982, 5.023, 6.947], [5.435, 3.886, 6.621], [9.735, 10.777, 3.24], [2.364, 2.285, 10.691], [3.366, 9.884, 2.228], [3.898, 9.697, 5.473], [7.718, 10.569, 8.344], [10.146, 3.094, 9.227], [0.81, 7.695, 3.472], [1.34, 10.358, 8.1], [6.518, 9.205, 3.156], [9.995, 0.109, 10.627], [3.143, 5.34, 9.365], [4.722, 10.824, 10.653], [3.872, 6.831, 4.356], [0.812, 4.671, 4.484], [9.474, 9.366, 5.791], [9.54, 7.776, 8.68], [3.204, 4.922, 1.681]], "O": [[6.642, 4.132, 10.711], [10.358, 3.347, 7.079], [6.154, 0.555, 2.989], [1.604, 3.737, 9.024], [5.215, 9.397, 1.249], [2.216, 6.249, 0.18], [10.191, 6.83, 2.072], [4.782, 6.185, 2.331], [6.22, 1.361, 10.936], [4.881, 4.861, 8.351], [9.057, 1.816, 4.439], [3.4, 9.238, 10.085], [3.755, 3.904, 10.825], [6.202, 2.145, 7.788], [2.141, 5.864, 3.311], [8.296, 4.09, 8.734], [1.035, 2.607, 5.144], [0.37, 0.959, 2.484], [1.878, 5.0, 6.375], [1.518, 3.671, 1.297], [4.616, 3.311, 2.412], [5.441, 0.135, 5.972], [8.736, 0.366, 6.697], [7.061, 5.863, 7.285], [4.764, 5.191, 5.108], [4.478, 8.75, 3.713], [6.523, 3.094, 4.953], [10.515, 6.161, 7.824], [5.689, 10.308, 8.746], [7.352, 7.746, 1.826], [3.644, 2.513, 6.762], [4.858, 8.059, 6.553], [3.204, 0.228, 3.953], [5.202, 6.913, 9.989], [7.978, 10.217, 4.339], [9.961, 4.174, 0.12], [6.992, 7.531, 4.441], [9.985, 8.71, 3.862], [8.735, 2.228, 1.523], [0.761, 1.302, 7.559], [0.043, 10.904, 5.116], [10.472, 4.056, 3.036], [8.845, 9.492, 9.759], [0.136, 8.788, 7.261], [0.767, 10.105, 10.022], [2.431, 7.136, 8.364], [8.797, 1.324, 9.371], [3.416, 0.835, 1.17], [8.085, 6.836, 9.987], [10.717, 7.498, 10.504], [8.149, 8.625, 7.22], [8.744, 5.144, 4.971], [0.037, 6.54, 5.097], [7.706, 4.835, 2.578], [2.288, 8.024, 5.257], [0.261, 1.842, 10.667], [8.919, 10.322, 1.349], [1.706, 8.752, 1.9], [3.205, 10.318, 7.313], [3.549, 1.181, 9.359]], "Sn": [[10.252, 1.573, 6.076], [4.612, 0.911, 7.662], [1.161, 6.955, 6.759]], "Zn": [[7.161, 2.492, 9.434], [5.293, 2.98, 0.545], [6.697, 7.497, 6.31], [1.486, 0.986, 4.105], [8.168, 4.1, 0.88], [5.542, 7.421, 0.914], [8.663, 3.593, 3.859], [7.366, 0.874, 1.475], [4.41, 1.468, 2.896]]}}, "run_times": ["r²SCAN response to a field in our DFT code, 4 runs (101 to 104 atoms): 30 to 35 s each on one H100."]}